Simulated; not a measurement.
{"formula": "Sc4Rh3Au", "space_group": "P4/mmm", "property": "Mössbauer parameters", "of": {"nucleus": "197Au"}, "method": {"name": "r²SCAN", "program": "dft", "known_error": "Those of linear gold(I) were 11 to 38% too small, and those of square-planar gold(III) up to 1.9 mm/s off, most of all where the measured one is near zero."}, "notes": ["Spin–orbit coupling is left out, which can move the gradients at and beside Au. In our tests it moved some heavy elements' by next to nothing, and Bi's in Bi₂Se₃ by over half.", "The line was fitted to shifts from −1.47 to +2.45 mm/s, so one outside that range may be further off."], "structure": {"cell": {"a": 3.199, "c": 13.504}, "sites": [["Sc", "2g", 0, 0, 0.1203], ["Sc", "2g", 0, 0, 0.362], ["Rh", "1c", 0.5, 0.5, 0], ["Rh", "2h", 0.5, 0.5, 0.2424], ["Au", "1d", 0.5, 0.5, 0.5]], "relaxed_in": "r²SCAN", "starting_structure": "a guess, made by putting other elements into another crystal's structure, and relaxing or resizing it with learned potentials"}, "values": {"sites": {"Au": {"isomer_shift_mm_per_s": null, "quadrupole_splitting_mm_per_s": 0.12, "Vzz_1e21_V_per_m2": 1.11, "asymmetry": 0, "Vzz_axis": "along c"}}}, "ground_state": {"method": "r²SCAN", "program": "dft", "energy_above_hull_meV_per_atom": 15, "magnetic_order": "none"}, "notes_on_the_results": {"notes": ["The parameters are for atoms at rest. Velocities are for the γ ray of 77.3 keV. The splitting has the sign of eQVzz, for the ground level's tabulated quadrupole moment Q of +547 mb (Stone, IAEA, INDC(NDS)-0833, 2021).", "At Au the isomer shift comes out as +5.79 mm/s.", "By Löwdin's projections in the DFT code, Au's d orbitals hold 9.62 electrons, and dxy + dx²−y² − (dxz + dyz)/2 − dz² is +0.01, with z along the axis of Vzz. These counts move charge from anions to cations, so they compare only between sites with like neighbours, and to about 0.03 electron. A positive imbalance makes Vzz more positive, but uneven p orbitals, which aren't counted, often outweigh it.", "The isomer shift is against a source in Pt, from the density at the nucleus by a straight line that is fitted to the measured shifts of 12 sites. It misses those by nearly a fifth of their range, so the shift isn't given as a value."]}, "run_times": {"this_property": ["r²SCAN single point with electric field gradients (8 atoms, 2,888 k-points): 67 s on 4 vCPUs (Intel Xeon).", "r²SCAN single point with electric field gradients on a coarser k-mesh as a check (8 atoms, 1,350 k-points): 34 s on 4 vCPUs (Intel Xeon).", "r²SCAN single point (8 atoms, 676 k-points): 23 s on 4 vCPUs (AMD EPYC).", "Together these used 8.3 vCPU-minutes."]}}